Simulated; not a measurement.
{"formula": "Rh3PtB2", "space_group": "Pm", "property": "plasma frequency and Fermi velocity", "method": {"name": "r²SCAN", "program": "The DFT code and BoltzTraP2 26.3.1", "known_error": "In our tests on 28 metals, its plasma frequencies missed the measured ones by 13% in the median and were mostly too high, most of all in the magnets Fe and FeSn, at 1.7 and 2.6 times the measured."}, "notes": ["BoltzTraP2 interpolated the bands from 1911 irreducible k-points. The sums over the Fermi surface are at 300 K, without spin–orbit coupling. The plasma frequency is Drude's, unscreened. All electrons are taken to have one mean free path λ, which isn't calculated. Correlations that make electrons heavier are left out."], "values": {"plasma_frequency_eV": 4.43, "rms_fermi_velocity_1e5_m_per_s": 3.91, "resistivity_times_mean_free_path_1e-16_ohm_m2": 10.8, "lowest_plasma_frequency_eV": 3.75, "highest_plasma_frequency_eV": 5.35, "resistivity_times_mean_free_path_along_best_axis_1e-16_ohm_m2": 8.2, "resistivity_times_mean_free_path_along_worst_axis_1e-16_ohm_m2": 13.6}, "structure": {"cell": {"a": 4.521, "b": 3.222, "c": 5.01, "beta": 90.45}, "sites": [["Rh", "1a", 0, 0, 0], ["Rh", "1a", 0.2314, 0, 0.5086], ["Rh", "1b", 0.499, 0.5, 0.035], ["Pt", "1b", 0.7345, 0.5, 0.5292], ["B", "1a", 0.589, 0, 0.785], ["B", "1b", 0.0989, 0.5, 0.2549]], "relaxed_in": "r²SCAN", "starting_structure": "a calculated one from the Open Quantum Materials Database"}, "ground_state": {"method": "r²SCAN", "program": "dft", "energy_above_hull_meV_per_atom": 18, "magnetic_order": "none"}, "notes_on_the_results": {"notes": ["The plasma frequency is 5.35 eV at 5° from the normal to the bc plane, 4.01 along b and 3.75 at 5° from c, with a root mean square of 4.43. On their own k-mesh, these sums have 0.60 states per eV and atom at the Fermi level.", "The resistivity times λ is 8.20 × 10⁻¹⁶ Ω m² at 2° from the normal to the bc plane, 12.2 at 2° from c and 13.6 along b, with a harmonic mean of 10.8."]}, "run_times": {"this_property": ["r²SCAN single point with band energies, 3 runs (6 atoms, 576 k-points): from 27 s (bands at 275 k-points) to 31 s (bands at 320 k-points) on 4 vCPUs (AMD EPYC), summing to 85 s.", "r²SCAN single point with band energies, 3 runs (6 atoms, 576 k-points): from 14 s (bands at 956 k-points) to 15 s (bands at 765 k-points) on 16 vCPUs (AMD EPYC), summing to 43 s.", "BoltzTraP2, band interpolation and Boltzmann transport, 3 runs (6 atoms, 5 bands): from 6 s (765 irreducible k-points) to 17 s (1,911 irreducible k-points) on 4 vCPUs (AMD EPYC), summing to 30 s.", "Together these used 19 vCPU-minutes."]}}